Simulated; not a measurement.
{"formula": "NaSrPaO4", "space_group": "Imma", "property": "electric field gradients and quadrupole couplings", "method": {"name": "r²SCAN", "program": "dft", "known_error": "In our tests on 74 crystals, 83 quadrupole couplings of various elements lay typically 10% from the measured ones, and within 25% four times in five, though small ones can be far off."}, "notes": ["The gradients are for atoms at rest. Vzz is the tensor's principal value of largest size. A coupling is the size of eQVzz/h, for the isotope's tabulated quadrupole moment Q (Stone, IAEA, INDC(NDS)-0833, 2021). A site's number counts its element's sites in the structure's order. The gradients are calculated with harder PAW data than usual, which can change the gradients at elements other than Pa by about a tenth.", "Spin–orbit coupling is left out, which can move the gradients at and beside Pa. In our tests it moved some heavy elements' by next to nothing, and Bi's in Bi₂Se₃ by over half.", "The remaining notes are on the crystal's structure and ground state.", "Few compounds of Pa have been made, so a missing competing phase is likelier than usual.", "Where empty 5f levels set the gap, that in r²SCAN can be far narrower than a hybrid functional's, and we haven't tested it against measurement.", "With spin–orbit coupling a gap in r²SCAN is usually too narrow, so it needn't be nearer the real one than the gap without."], "caution": "Some of these results are doubtful; see the notes after them.", "values": {"sites": {"Na": {"Vzz_1e21_V_per_m2": 0.8, "asymmetry": 0.7, "isotope": "23Na", "quadrupole_coupling_size_MHz": 2.01, "highest_NQR_line_MHz": 1.08}, "Sr": {"Vzz_1e21_V_per_m2": -9.26, "asymmetry": 0.97, "isotope": "87Sr", "quadrupole_coupling_size_MHz": 68.3, "highest_NQR_line_MHz": 10.5}, "Pa": {"Vzz_1e21_V_per_m2": 54.4, "asymmetry": 0.82, "Vzz_axis": "along b"}, "O1": {"Vzz_1e21_V_per_m2": -1.72, "asymmetry": 0.75, "isotope": "17O", "quadrupole_coupling_size_MHz": 1.07, "highest_NQR_line_MHz": 0.294}, "O2": {"Vzz_1e21_V_per_m2": -0.65, "asymmetry": 0.62, "isotope": "17O", "quadrupole_coupling_size_MHz": 0.402, "highest_NQR_line_MHz": 0.113}}}, "structure": {"cell": {"a": 7.135, "b": 7.158, "c": 10.124}, "sites": [["Na", "4e", 0, 0.25, 0.5957], ["Sr", "4a", 0, 0, 0], ["Pa", "4c", 0.25, 0.25, 0.25], ["O", "8h", 0, 0.0556, 0.2454], ["O", "8i", 0.2347, 0.25, 0.0444]], "relaxed_in": "r²SCAN", "starting_structure": "a calculated one from the Alexandria database"}, "ground_state": {"method": "r²SCAN", "program": "dft", "energy_above_hull_meV_per_atom": 93, "magnetic_order": "none"}, "notes_on_the_results": {"notes": ["Where the asymmetry is near 1, Vzz's sign and axis say little."]}, "run_times": {"this_property": ["r²SCAN single point with electric field gradients (14 atoms, 144 k-points, 800 eV cutoff): 1.9 min on 4 vCPUs (Intel Xeon)."]}}